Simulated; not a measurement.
{"formula": "Y2TiGaN", "space_group": "P4/mmm", "property": "optical response and colour of a metal", "method": {"name": "r²SCAN", "program": "dft", "known_error": "In our tests on 21 metals, its reflectance near 633 nm missed the measured one by 4 percentage points in the median, but by 19 to 28 in copper, TiN and AuAl₂, and in an earlier test by 38 in VN."}, "notes": ["The spectrum is that of independent particles, without local fields or spin–orbit coupling. The free electrons' damping isn't calculated, but taken as 0.1 eV. The transitions between bands are smeared by 0.1 eV, and their lifetimes, which would smooth peaks and dips, are left out.", "A reflectance is a flat surface's at normal incidence, and the colour is that of its mirror reflection in daylight. They and ε are means over polarisations. The film is free-standing and has that mean ε, and the sunlight is AM1.5G. The sphere is far smaller than the wavelength, and a value for a range is a mean over photon energy.", "These are the figures of the magnetic order that is given, and can change much with that order. The plasma energy and colour can be far off if the moments are false.", "The lowest plasmon is taken as the first energy at which ε₁ rises through zero with an ε₂ under 2, or under 5 if that zero is sharp. The strongest peak of energy loss can lie far higher. Over 8 eV ε₁ often grazes zero, so the plasmon can be many eV wide, and another zero could have counted. Its energy hasn't been tested against measurement.", "The remaining notes are on the crystal's structure and ground state.", "r²SCAN can give a metal moments that are too large, or that the real one lacks, and can choose the wrong order."], "structure": {"cell": {"a": 4.829, "c": 4.082}, "sites": [["Y", "2e", 0, 0.5, 0.5], ["Ti", "1a", 0, 0, 0], ["Ga", "1c", 0.5, 0.5, 0], ["N", "1b", 0, 0, 0.5]], "relaxed_in": "r²SCAN", "starting_structure": "a calculated one from the Alexandria database"}, "values": {"unscreened_plasma_energy_of_free_electrons_eV": 2.0, "least_unscreened_plasma_energy_over_polarisations_eV": 1.86, "polarisation_of_plasmon_and_onset": "along c", "lowest_plasmon_eV": 14.22, "interband_onset_eV": null, "reflectance_percent": {"450 nm": 49, "550 nm": 50, "633 nm": 52, "650 nm": 53}, "permittivity_at_633_nm": {"ε1": 3.3, "ε2": 21}, "interband_ε2": {"0.5 eV": 22, "0.75 eV": 20, "1 eV": 18, "1.25 eV": 20, "1.5 eV": 22, "2 eV": 20, "3 eV": 13, "5 eV": 6.2}, "colour_CIELAB": {"L*": 76, "a*": 1, "b*": 2, "C*": 2}, "sunlight_absorbed_by_an_opaque_piece_percent": 50, "daylight_through_a_10_nm_film_percent": 25, "width_of_hyperbolic_range_eV": 0.0, "absorption_of_a_small_sphere_in_water_um2_per_um3": {"400 to 700 nm": 15, "700 to 1350 nm": 4.1}, "mean_interband_ε2_from_800_to_2500_nm": 20}, "ground_state": {"method": "r²SCAN", "program": "dft", "energy_above_hull_meV_per_atom": 77, "magnetic_order": "ferromagnetic"}, "notes_on_the_results": {"notes": ["The free electrons' plasma energy is 2.00 eV (1.9 across c and 2.3 along c). The plasmon is given for light polarised along c, where the crystal conducts best. That polarisation's ε₁ first rises through zero at 0.36 eV, but with an ε₂ of 36 that is too damped to count as a plasmon. The lowest zero that is sharp, or has little loss, is the plasmon at 14.22 eV.", "Up to 8 eV, the mean ε₂ of the transitions between bands has a local peak of 25 at 1.7 eV. For light polarised along c, the ε₂ of the transitions between bands is already over 1 at 0.3 eV, the lowest energy that is looked at, so no onset is given. A clear window, in which it stays under 1 just above the plasmon, is looked for only where the plasmon lies under 5 eV.", "The absorption of a small sphere of it in water has no strong, clear peak between 0.5 and 5 eV, but rises to 80 μm² per μm³ by 5 eV. The sphere's plasmon needs ε₁ near −3.5 and a small ε₂.", "From 3.59 eV to 6.47 eV, ε₁ is negative for one polarisation and positive for another, and that is the widest of several such stretches. But to count as hyperbolic it has to be larger in size than ε₂ in both, and no such range is 0.05 eV wide. Within that stretch it comes nearest at 4.44 eV, where ε is −2.2 + 7.5i across c and 2.0 + 7.6i along c."]}, "run_times": {"this_property": ["r²SCAN single point with independent-particle optics (5 atoms, 896 k-points, 448-point k-mesh for the optics, 72 bands, k·p interpolation between the k-points, spin-polarised): 91 s on 4 vCPUs (Intel Xeon)."]}}